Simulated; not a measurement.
{"subject": "Segregation of Re to the coincidence interface of Ru(0001) with O-terminated α-quartz SiO2(0001)", "series": ["Guests at the coincidence interface of Ru(0001) with O-terminated α-quartz SiO2(0001), in which the guest changes", "Re at the interfaces of Ru (hcp), in which the other material or the faces that meet changes"], "method": "Plane-wave PAW r²SCAN, at a cutoff of 540 eV, with no spin–orbit coupling, zero-point energy or entropy. The periodic cell has 159 sites and one guest for every 0.82 nm² of the interface, 9.8 Å from its images. Its size is fixed, and its second interface, whose atoms are held, is 14.3 Å away across the Ru. The learned potential PET-MAD proposed forms at the interface from 41 starts. r²SCAN relaxed 8 of those forms, mostly the likeliest to be lowest. The perfect crystal, in a cell of 96 sites, was searched likewise. The starts had the guest both on sites and in holes, and an atom that it replaces goes to the perfect crystal. A guest beside a vacancy wasn't tried, and a large one may lie lower there. Nor was it tried on the sites of the SiO2 or inside that, where it may lie lower. Relaxations ran to 0.015 eV/Å, looser than the program's default, on 6 k-points with a Gaussian smearing of 0.25 eV. Each energy is a single point on 31 k-points, at a smearing of 0.15 eV, with a search for lower electronic states, extrapolated to no smearing. In those the program solves a few k-points and interpolates to the rest, which isn't its default, and the search's trials take a coarser mesh. The other cells' meshes are about as dense. The other methods are such single points on r²SCAN's lowest structures, scaled to their own volume of Ru: PBEsol (510 eV, lengths × 0.9954) and RPBE (510 eV, lengths × 1.0116). Neighbours are an element's atoms up to 1.25 times as far as its nearest. A segregation energy is a form's energy less that of the guest's lowest form in the perfect crystal, so a negative one means that the interface binds it. Whether the guest would dissolve or precipitate isn't tested.", "known_errors": "In our tests on 6 cases at interfaces, twice the area moved the lowest segregation energy by 0.04 eV on average (8% of the mean size, and at most 0.11 eV), and the change in the work of separation by 0.07 eV on average (8% of the mean size, and at most 0.18 eV). Harder searches on other potentials found a form over 0.05 eV lower, in the bulk or at the interface, in none of 20 random cases, and on the faces in 4 of 20. None of those tests had a compound wire or SiO2. ", "lab_check": "Too few measurements could be compared to pass or fail our segregation energies at interfaces. Against the only one, a loosely measured enthalpy at Al's interface with Al₂O₃, r²SCAN bound the guest too weakly, by 57% of the measured size.", "clean_interface": {"method": "r²SCAN", "surface_cells_of_wire_and_partner": [13, 4], "angle_between_their_shortest_lattice_vectors_deg": 13.9, "wire_strain_percent": 0, "partner_principal_strains_percent": [-0.9, -0.9], "wire_thickness_A": 14.3, "partner_thickness_A": 11.2, "wire_atoms_in_a_full_layer": 13, "wire_atoms_added_at_the_interface": 0, "wires_outer_layers": [{"atoms": 13, "spacing_from_the_partners_first_layer_A": 1.63}], "pairs_across_the_interface": {"Ru-O": {"shortest_A": 1.97, "within_2.54_A": {"pairs_per_nm2": 19.4, "mean_A": 2.16}}, "Ru-Si": {"shortest_A": 2.73, "within_3.08_A": {"pairs_per_nm2": 4.9, "mean_A": 2.97}}}, "work_of_parting_one_layer_within_the_wire_J_m2": 5.56, "found_by": "learned potentials' searches over translations and the number of the wire's atoms, with the lowest forms relaxed in r²SCAN. The orientation and termination were chosen, and the interface was kept sharp."}, "in_the_perfect_crystal": [{"form": "in place of Ru", "r²SCAN": {"site_without_the_guest": {"neighbours": "12 Ru at a mean 2.67 Å", "Voronoi_volume_A3": 13.5}, "guest_to_neighbours_A": {"Ru": [2.64, 2.64, 2.64, 2.64, 2.64, 2.64, 2.71, 2.71, 2.71, 2.71, 2.71, 2.71]}, "guest_Voronoi_volume_A3": 13.5, "largest_move_of_the_host_A": 0.01, "guest_Bader_charge_e": 0.35}}], "at_the_interface": [{"form": "in place of Ru, 0.8 Å from the plane", "such_places_per_nm2": 1.21, "r²SCAN": {"site_without_the_guest": {"neighbours": "2 O at a mean 2.10 Å, 9 Ru at a mean 2.71 Å and 1 Si at a mean 2.73 Å", "Voronoi_volume_A3": 12.5}, "guest_to_neighbours_A": {"O": [2.04, 2.12], "Ru": [2.55, 2.56, 2.59, 2.63, 2.69, 2.73, 2.81, 2.93, 2.95], "Si": [2.77]}, "guest_Voronoi_volume_A3": 12.3, "largest_move_of_the_host_A": 0.09, "guest_Bader_charge_e": 0.83, "segregation_energy_eV": -0.3}}, {"form": "in place of Ru, 2.9 Å from the plane", "such_places_per_nm2": 1.21, "r²SCAN": {"site_without_the_guest": {"neighbours": "12 Ru at a mean 2.66 Å", "Voronoi_volume_A3": 13.3}, "guest_to_neighbours_A": {"Ru": [2.52, 2.59, 2.61, 2.65, 2.67, 2.67, 2.68, 2.68, 2.68, 2.73, 2.73, 2.74]}, "guest_Voronoi_volume_A3": 13.3, "largest_move_of_the_host_A": 0.02, "guest_Bader_charge_e": 0.46, "segregation_energy_eV": -0.29}}, {"form": "in place of Ru, 2.9 Å from the plane", "such_places_per_nm2": 1.21, "r²SCAN": {"site_without_the_guest": {"neighbours": "12 Ru at a mean 2.66 Å", "Voronoi_volume_A3": 13.3}, "guest_to_neighbours_A": {"Ru": [2.53, 2.57, 2.62, 2.65, 2.66, 2.67, 2.67, 2.68, 2.69, 2.72, 2.73, 2.75]}, "guest_Voronoi_volume_A3": 13.3, "largest_move_of_the_host_A": 0.03, "guest_Bader_charge_e": 0.45, "segregation_energy_eV": -0.27}}, {"form": "in place of Ru, 2.9 Å from the plane", "such_places_per_nm2": 1.21, "r²SCAN": {"site_without_the_guest": {"neighbours": "12 Ru at a mean 2.66 Å", "Voronoi_volume_A3": 13.2}, "guest_to_neighbours_A": {"Ru": [2.56, 2.56, 2.58, 2.65, 2.66, 2.68, 2.68, 2.68, 2.7, 2.71, 2.71, 2.74]}, "guest_Voronoi_volume_A3": 13.3, "largest_move_of_the_host_A": 0.03, "guest_Bader_charge_e": 0.45, "segregation_energy_eV": -0.26}}, {"form": "in place of Ru, 0.7 Å from the plane", "such_places_per_nm2": 1.21, "r²SCAN": {"site_without_the_guest": {"neighbours": "2 O at a mean 2.13 Å and 9 Ru at a mean 2.72 Å", "Voronoi_volume_A3": 12.9}, "guest_to_neighbours_A": {"O": [2.03, 2.1], "Ru": [2.56, 2.62, 2.63, 2.65, 2.75, 2.77, 2.79, 2.88, 2.9]}, "guest_Voronoi_volume_A3": 12.6, "largest_move_of_the_host_A": 0.24, "guest_Bader_charge_e": 0.87, "segregation_energy_eV": -0.25}}, {"form": "in place of Ru, 0.8 Å from the plane (the tightest site)", "such_places_per_nm2": 1.21, "r²SCAN": {"site_without_the_guest": {"neighbours": "1 O at a mean 1.97 Å and 9 Ru at a mean 2.64 Å", "Voronoi_volume_A3": 12.4}, "guest_to_neighbours_A": {"O": [1.92], "Ru": [2.58, 2.59, 2.61, 2.63, 2.66, 2.67, 2.67, 2.71, 2.72]}, "guest_Voronoi_volume_A3": 12.3, "largest_move_of_the_host_A": 0.09, "guest_Bader_charge_e": 0.81, "segregation_energy_eV": -0.24}}, {"form": "in place of Ru, 0.9 Å from the plane (the roomiest site)", "such_places_per_nm2": 1.21, "r²SCAN": {"site_without_the_guest": {"neighbours": "9 Ru at a mean 2.65 Å and 3 O at a mean 2.99 Å", "Voronoi_volume_A3": 15.0}, "guest_to_neighbours_A": {"Ru": [2.52, 2.53, 2.54, 2.63, 2.64, 2.65, 2.71, 2.75, 2.78], "O": [2.68, 3.14, 3.27]}, "guest_Voronoi_volume_A3": 14.8, "largest_move_of_the_host_A": 0.07, "guest_Bader_charge_e": 0.49, "segregation_energy_eV": 0.46}}], "lowest_form": {"segregation_energy_eV": {"r²SCAN": -0.3, "PBEsol": -0.31, "RPBE": -0.28}, "agreement": "The methods agree on the sign. In r²SCAN, PBEsol and RPBE the interface binds the guest. They span 0.03 eV, or 10% of the largest."}, "structure": {"about": "The lowest form at the interface, relaxed in r²SCAN, in Å, from the guest outwards. The interface is normal to z.", "cell": [[9.465, 2.342, 0.0], [-6.761, 7.026, 0.0], [0.334, -0.033, 25.426]], "atoms": "Re 0.00 0.00 0.00; O -0.44 0.74 1.85; O 0.09 -1.59 1.40; Ru 1.36 0.60 -2.07; Ru -1.32 0.62 -2.10; Ru -1.41 2.17 -0.05; Ru 1.38 2.24 -0.06; Ru 0.01 -1.72 -2.06; Ru -2.72 -0.14 -0.11; Si 0.09 -0.51 2.72; Ru 2.81 -0.14 -0.07; Ru 1.47 -2.53 0.03; Ru -1.41 -2.59 0.09; O 1.57 -0.15 3.21; Ru 0.01 2.95 -2.11; Ru -2.65 -1.73 -2.10; O -2.86 1.94 1.60; Ru 2.70 -1.72 -2.12; O -0.78 -1.05 3.95; O 2.80 -2.71 1.67; Ru 0.03 -0.17 -4.24; O 2.00 3.43 1.59; Ru -2.67 2.97 -2.15; Ru -4.00 2.15 -0.17; Ru 2.71 2.96 -2.14; O -3.19 -1.28 3.08; Ru -4.06 0.61 -2.15; Ru 4.07 0.63 -2.15; Ru 4.02 -2.48 -0.13; O 4.44 -0.39 1.63; Ru -1.33 -4.04 -2.11; Ru -1.32 2.19 -4.25; Ru 1.36 2.18 -4.26; Ru -2.68 -0.16 -4.27; Ru 2.72 -0.16 -4.27; Ru -1.33 -2.49 -4.25; Ru 1.36 -2.49 -4.26; Si -2.33 -1.24 4.44; Si 2.51 0.00 4.52; O 0.43 3.61 3.69; Si -3.36 3.13 2.62; Si 1.32 4.46 2.65; Ru -5.38 -0.15 -0.09; Ru 5.39 -0.19 -0.15; O -0.22 -4.16 3.49; Si 4.72 0.85 2.65; O -5.22 -0.16 1.87; O -2.14 3.79 3.44; O -1.15 2.00 5.09; O 3.98 0.45 4.03; Si -0.96 3.48 4.49; O 2.49 -1.44 5.23; O 2.03 1.14 5.56; O -2.74 -0.02 5.42; Ru 5.43 -1.73 -2.15; O -4.40 2.51 3.67; Ru -4.04 2.19 -4.27; O -2.48 -2.61 5.26; Ru 4.07 -2.49 -4.26; Ru -5.39 2.99 -2.12; Ru 1.37 0.62 -6.38; Ru -1.33 0.62 -6.39; Ru 0.02 -1.72 -6.40; Si -2.04 1.22 6.19; O 1.00 -3.55 5.73; Ru -5.39 -0.15 -4.27; Ru 5.44 -0.15 -4.26; Si 1.63 -2.21 6.35; O 0.42 -1.32 6.91; Ru 0.02 2.97 -6.40; Ru -6.74 2.11 -0.11; Ru -2.68 -1.72 -6.39; Ru 2.72 -1.72 -6.40; Ru 6.77 -2.45 -0.11; Si 2.80 2.39 6.24; O -1.11 0.72 7.40; Ru -2.68 2.96 -6.39; Ru 2.72 2.97 -6.40; Ru -4.03 0.62 -6.40; O 7.24 -1.49 1.74; Ru 4.08 0.62 -6.40; Ru -1.33 -4.06 -6.40; Si -5.78 2.44 4.49; O -3.17 2.17 6.86; O 1.68 3.24 7.02; O -5.99 0.95 5.08; Si -0.12 -0.34 8.08; Ru -6.73 2.19 -4.26; Ru 6.79 -2.50 -4.25; O 2.66 -2.52 7.55; O 3.93 1.90 7.29; O 5.76 -2.52 5.72; Ru 0.02 -0.16 -8.53; Ru 5.43 -1.72 -6.39; O 4.99 -0.48 7.06; O -2.03 -3.78 7.53; O 1.10 0.46 8.74; Ru -5.39 2.97 -6.40; Ru -1.33 2.18 -8.53; Ru 1.36 2.19 -8.53; Ru -2.67 -0.16 -8.54; Ru 2.74 -0.15 -8.52; Ru -1.32 -2.50 -8.54; Ru 1.37 -2.50 -8.53; Si 6.30 -1.17 6.41; Si -3.27 3.24 8.08; O -0.89 -1.20 9.20; Si 4.62 0.69 8.11; Si 1.47 4.34 8.19; O -3.46 -1.19 8.77; O -1.80 3.63 8.60; Ru -4.03 2.19 -8.54; Ru 4.08 -2.51 -8.53; O 3.62 0.19 9.28; Ru -5.39 -0.16 -8.52; Ru 5.44 -0.15 -8.53; O 0.62 3.75 9.41; Si 2.16 0.49 9.95; Si -2.34 -1.24 9.93; Si -0.87 3.47 9.92; O -4.06 2.71 9.39; Ru 1.38 0.64 -10.65; Ru -1.31 0.61 -10.66; Ru 0.03 -1.73 -10.69; O -0.98 2.07 10.71; Ru 0.03 2.96 -10.69; Ru -6.75 2.19 -8.55; Ru 2.73 -1.73 -10.64; O 2.12 1.88 10.76; Ru -2.67 -1.73 -10.68; O -2.61 0.04 10.86; Ru 6.79 -2.50 -8.54; O -6.55 2.38 8.79; O 1.82 -0.68 11.06; Ru 2.72 2.96 -10.67; Ru -4.03 0.61 -10.64; Ru -2.68 2.95 -10.69; Ru 4.09 0.61 -10.67; O -2.38 -2.54 10.92; Ru -1.33 -4.05 -10.70; O 0.67 -3.36 11.04; Si -5.52 2.51 10.02; Ru 5.42 -1.72 -10.66; Ru -5.39 2.98 -10.68; O -5.24 1.29 11.09; O 5.56 -2.39 11.02; Ru 0.09 -0.17 -12.71; Ru -0.97 2.11 12.69; Ru -1.07 -2.53 12.62; Ru 2.69 -0.22 -12.66; Ru -2.69 -0.13 -12.67; Ru 1.76 2.12 12.69; Ru 1.73 -2.54 12.68; Ru -4.07 2.14 -12.69; Ru 4.43 -2.55 12.71; Ru -5.39 -0.13 -12.68; Ru 5.82 -0.18 12.70; Ru -6.38 2.12 12.71; Ru 7.03 -2.53 12.71"}, "run_times": ["relaxations with the learned potential PET-MAD, which propose the guest's sites, 2 runs (96 to 159 atoms): 116 to 298 s each on 16 vCPUs (Intel Xeon).", "r²SCAN relaxation, 5 runs (96 to 159 atoms): 108 to 1,078 s each on 8 vCPUs (AMD EPYC, AMD EPYC 9755, Intel Xeon).", "r²SCAN single point, with a search for lower electronic states, in the DFT code, 2 runs (96 atoms): 399 to 428 s each on 16 vCPUs (AMD EPYC).", "PBEsol stresses of the perfect crystal, for its lattice, in the DFT code (2 atoms): 13 s on 16 vCPUs (AMD EPYC).", "PBEsol single point, with a search for lower electronic states, in the DFT code, 2 runs (96 atoms): 361 to 613 s each on 8 vCPUs (AMD EPYC, AMD EPYC 9755).", "RPBE stresses of the perfect crystal, for its lattice, in the DFT code (2 atoms): 13 s on 16 vCPUs (AMD EPYC).", "RPBE single point, with a search for lower electronic states, in the DFT code, 2 runs (96 atoms): 391 to 614 s each on 8 vCPUs (AMD EPYC, AMD EPYC 9755).", "r²SCAN relaxation, 8 runs (159 atoms): 292 to 475 s each on 16 vCPUs (AMD EPYC, Intel Xeon).", "r²SCAN relaxation (159 atoms): 22 s on one H100.", "r²SCAN single point, with a search for lower electronic states, in the DFT code (159 atoms): 54 s on one H200.", "r²SCAN single point, with a search for lower electronic states, in the DFT code, 7 runs (159 atoms): 55 to 110 s each on one H100.", "PBEsol single point, with a search for lower electronic states, in the DFT code (159 atoms): 33 s on one H100.", "PBEsol single point, with a search for lower electronic states, in the DFT code (159 atoms): 25 s on one H200.", "RPBE single point, with a search for lower electronic states, in the DFT code, 2 runs (159 atoms): 30 to 46 s each on one H100."]}